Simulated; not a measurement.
{"formula": "Zr4IrZn3", "space_group": "Pmmm", "property": "optical response and colour of a metal", "method": {"name": "r²SCAN", "program": "dft", "known_error": "In our tests on 21 metals, its reflectance near 633 nm missed the measured one by 4 percentage points in the median, but by 19 to 28 in copper, TiN and AuAl₂, and in an earlier test by 38 in VN."}, "notes": ["The spectrum is that of independent particles, without local fields or spin–orbit coupling. The free electrons' damping isn't calculated, but taken as 0.1 eV. The transitions between bands are smeared by 0.1 eV, and their lifetimes, which would smooth peaks and dips, are left out.", "A reflectance is a flat surface's at normal incidence, and the colour is that of its mirror reflection in daylight. They and ε are means over polarisations. The film is free-standing and has that mean ε, and the sunlight is AM1.5G. The sphere is far smaller than the wavelength, and a value for a range is a mean over photon energy.", "The lowest plasmon is taken as the first energy at which ε₁ rises through zero with an ε₂ under 2, or under 5 if that zero is sharp. The strongest peak of energy loss can lie far higher. Over 8 eV ε₁ often grazes zero, so the plasmon can be many eV wide, and another zero could have counted. Its energy hasn't been tested against measurement."], "structure": {"cell": {"a": 3.397, "b": 4.65, "c": 9.218}, "sites": [["Zr", "1a", 0, 0, 0], ["Zr", "1c", 0, 0, 0.5], ["Zr", "2r", 0, 0.5, 0.2441], ["Ir", "1f", 0.5, 0.5, 0], ["Zn", "1h", 0.5, 0.5, 0.5], ["Zn", "2s", 0.5, 0, 0.2544]], "relaxed_in": "r²SCAN", "starting_structure": "a calculated one from the Alexandria database"}, "values": {"unscreened_plasma_energy_of_free_electrons_eV": 3.16, "least_unscreened_plasma_energy_over_polarisations_eV": 2.66, "polarisation_of_plasmon_and_onset": "along a", "lowest_plasmon_eV": 15.07, "interband_onset_eV": null, "reflectance_percent": {"450 nm": 51, "550 nm": 56, "633 nm": 59, "650 nm": 59}, "permittivity_at_633_nm": {"ε1": -1.2, "ε2": 26}, "interband_ε2": {"0.5 eV": 33, "0.75 eV": 44, "1 eV": 42, "1.25 eV": 34, "1.5 eV": 30, "2 eV": 25, "3 eV": 13, "5 eV": 9.9}, "plasmonic_quality_−ε1/ε2_at_633_nm": 0.05, "colour_CIELAB": {"L*": 80, "a*": 1, "b*": 4, "C*": 5}, "sunlight_absorbed_by_an_opaque_piece_percent": 42, "daylight_through_a_10_nm_film_percent": 21, "width_of_hyperbolic_range_eV": 0.0, "absorption_of_a_small_sphere_in_water_um2_per_um3": {"400 to 700 nm": 15, "700 to 1350 nm": 4.2}, "mean_interband_ε2_from_800_to_2500_nm": 37}, "ground_state": {"method": "r²SCAN", "program": "dft", "energy_above_hull_meV_per_atom": 44, "magnetic_order": "none"}, "notes_on_the_results": {"notes": ["The free electrons' plasma energy is 3.16 eV (3.9 along a, 2.8 along b and 2.7 along c). The plasmon is given for light polarised along a, where the crystal conducts best. That polarisation's ε₁ first rises through zero at 0.58 eV, but with an ε₂ of 35 that is too damped to count as a plasmon. The lowest zero that is sharp, or has little loss, is the plasmon at 15.07 eV.", "Up to 8 eV, the mean ε₂ of the transitions between bands has a local peak of 48 at 0.9 eV. For light polarised along a, the ε₂ of the transitions between bands is already over 1 at 0.3 eV, the lowest energy that is looked at, so no onset is given. A clear window, in which it stays under 1 just above the plasmon, is looked for only where the plasmon lies under 5 eV.", "At 633 nm, depending on the polarisation, it reflects 57% along a, 58% along b and 61% along c, a contrast of 4 points.", "The absorption of a small sphere of it in water has no strong, clear peak between 0.5 and 5 eV, but rises to 53 μm² per μm³ by 5 eV. The sphere's plasmon needs ε₁ near −3.5 and a small ε₂.", "From 1.17 eV to 1.93 eV, ε₁ is negative for one polarisation and positive for another, and that is the widest of several such stretches. But to count as hyperbolic it has to be larger in size than ε₂ in both, and no such range is 0.05 eV wide. Within that stretch it comes nearest at 1.36 eV, where ε is −3.2 + 31i along a, 1.1 + 34i along b and 14 + 31i along c."]}, "run_times": {"this_property": ["r²SCAN single point with independent-particle optics (8 atoms, 420 k-points, 210-point k-mesh for the optics, 120 bands, k·p interpolation between the k-points): 91 s on 4 vCPUs (AMD EPYC)."]}}